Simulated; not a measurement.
{"formula": "C2H4N12", "space_group": "P2_1/c", "property": "orbital make-up of the electronic states", "method": {"name": "r²SCAN+rVV10, with Löwdin's projections of the states", "program": "our DFT code", "known_error": "In our tests on 61 crystals, our DFT code and VASP agreed within 0.05 eV on a centre and 1 point on a share nine times in ten, but another choice of orbitals often changes a share by 10 to 60% of itself, and typically moves a centre by 0.1 eV, or by 0.3 for an early metal's d and 0.7 for a metal's p."}, "notes": ["Our DFT code projects the states on free atoms' orbitals, made orthogonal by Löwdin's method, and our own script averages over energy, so counts and shares are approximate.", "A shell's centre is the mean energy of the middle 80% of its filled states, over all its element's atoms, and its marks are the means around their 10% and 90% points. Its count includes its share of the bonds, so a formally empty shell has one too.", "Energies are from the valence-band top, and states are counted down to −12 eV. A shell may have gaps between its marks, so its centre is a mean and needn't be a level. Weight in a distant band can pull a mark far out, and the centre too.", "The shares of the highest filled and the lowest empty state are means over any states that are degenerate with them. Those within 0.3 eV can differ, since a flatter band nearby can outweigh that state.", "The rest of the states lies in shells that aren't named, such as most elements' outer s, or in no orbital, as between the atoms.", "The remaining notes are on the crystal's structure and ground state.", "In a crystal of molecules, the gap in r²SCAN+rVV10 was typically 35 to 45% narrower than by G₀W₀ in our tests."], "caution": "Some of these results are doubtful; see the notes after them.", "structure": {"cell": {"a": 6.352, "b": 5.583, "c": 12.407, "beta": 121.6}, "sites": [["C", "4e", 0.1602, 0.2495, 0.0848], ["H", "4e", 0.0687, 0.027, 0.789], ["H", "4e", 0.2731, 0.2488, 0.3519], ["N", "4e", 0.0161, 0.0475, 0.0499], ["N", "4e", 0.1275, 0.1831, 0.7699], ["N", "4e", 0.2088, 0.1282, 0.6893], ["N", "4e", 0.2712, 0.1398, 0.5332], ["N", "4e", 0.3496, 0.5585, 0.2024], ["N", "4e", 0.3847, 0.549, 0.1074]], "relaxed_in": "r²SCAN+rVV10", "starting_structure": "a measured one from the Crystallography Open Database"}, "values": {"filled_shells": {"C 2p": {"electrons_per_atom": 2.1, "centre_eV": -6.14, "lower_mark_eV": -11.5, "upper_mark_eV": -1.0}, "H 1s": {"electrons_per_atom": 0.5, "centre_eV": -6.59, "lower_mark_eV": -9.4, "upper_mark_eV": -2.3}, "N 2p": {"electrons_per_atom": 3.3, "centre_eV": -4.35, "lower_mark_eV": -9.7, "upper_mark_eV": -0.6}}, "shares_within_0.3_eV_of_the_valence_band_top_percent": {"N 2p": 79, "C 2p": 4, "the rest": 17}, "shares_within_0.3_eV_of_the_conduction_band_bottom_percent": {"N 2p": 95, "C 2p": 3, "H 1s": 1, "the rest": 2}, "shares_of_the_highest_filled_state_percent": {"N 2p": 78, "C 2p": 5, "the rest": 18}, "shares_of_the_lowest_empty_state_percent": {"N 2p": 95, "C 2p": 3, "H 1s": 1, "the rest": 2}}, "ground_state": {"method": "r²SCAN+rVV10", "program": "our DFT code", "energy_above_hull_meV_per_atom": 494, "magnetic_order": "none"}, "notes_on_the_results": {"notes": ["What a shell has below the lowest energy that is counted, as in the 2s bands of N, O and F, is left out, so its count can be short. That limit may run through a band here, so the marks and centres of C 2p may depend on it."]}, "run_times": {"this_property": ["Our DFT code, r²SCAN+rVV10 single point with density of states (36 atoms, 60 k-points, 540-point k-mesh for the density of states): 52 s on 16 vCPUs (AMD EPYC)."]}}